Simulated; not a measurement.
{"formula": "LaAlGe", "space_group": "P-6m2", "property": "optical response and colour of a metal", "method": {"name": "r²SCAN", "program": "dft", "known_error": "In our tests on 21 metals, its reflectance near 633 nm missed the measured one by 4 percentage points in the median, but by 19 to 28 in copper, TiN and AuAl₂, and in an earlier test by 38 in VN."}, "notes": ["The spectrum is that of independent particles, without local fields or spin–orbit coupling. The free electrons' damping isn't calculated, but taken as 0.1 eV. The transitions between bands are smeared by 0.1 eV, and their lifetimes, which would smooth peaks and dips, are left out.", "A reflectance is a flat surface's at normal incidence, and the colour is that of its mirror reflection in daylight. They and ε are means over polarisations. The film is free-standing and has that mean ε, and the sunlight is AM1.5G. The sphere is far smaller than the wavelength, and a value for a range is a mean over photon energy. The dip is the lowest clear local minimum from 390 to 750 nm, and its place is only rough.", "r²SCAN misplaces the f levels of La, so the transitions from or to them are unreliable.", "The lowest plasmon is taken as the first energy at which ε₁ rises through zero with an ε₂ under 2, or under 5 if that zero is sharp. The strongest peak of energy loss can lie far higher. Over 8 eV ε₁ often grazes zero, so the plasmon can be many eV wide, and another zero could have counted. Its energy hasn't been tested against measurement."], "structure": {"cell": {"a": 4.288, "c": 4.46}, "sites": [["La", "1a", 0, 0, 0], ["Al", "1d", "1/3", "2/3", 0.5], ["Ge", "1f", "2/3", "1/3", 0.5]], "relaxed_in": "r²SCAN", "starting_structure": "a calculated one from the Alexandria database"}, "values": {"unscreened_plasma_energy_of_free_electrons_eV": 2.33, "least_unscreened_plasma_energy_over_polarisations_eV": 2.13, "polarisation_of_plasmon_and_onset": "across c", "lowest_plasmon_eV": 14.04, "interband_onset_eV": null, "reflectance_percent": {"450 nm": 41, "550 nm": 42, "633 nm": 50, "650 nm": 52}, "permittivity_at_633_nm": {"ε1": -1.1, "ε2": 12}, "dip_in_reflectance": {"wavelength_nm": 520, "reflectance_percent": 39}, "interband_ε2": {"0.5 eV": 49, "0.75 eV": 55, "1 eV": 38, "1.25 eV": 32, "1.5 eV": 37, "2 eV": 12, "3 eV": 13, "5 eV": 9.8}, "plasmonic_quality_−ε1/ε2_at_633_nm": 0.09, "colour_CIELAB": {"L*": 72, "a*": 7, "b*": 4, "C*": 8}, "sunlight_absorbed_by_an_opaque_piece_percent": 45, "daylight_through_a_10_nm_film_percent": 36, "width_of_hyperbolic_range_eV": 0.0, "absorption_of_a_small_sphere_in_water_um2_per_um3": {"400 to 700 nm": 17, "700 to 1350 nm": 4.7}, "mean_interband_ε2_from_800_to_2500_nm": 43}, "ground_state": {"method": "r²SCAN", "program": "dft", "energy_above_hull_meV_per_atom": 15, "magnetic_order": "none"}, "notes_on_the_results": {"notes": ["The free electrons' plasma energy is 2.33 eV (2.4 across c and 2.1 along c). The plasmon is given for light polarised across c, where the crystal conducts best. That polarisation's ε₁ first rises through zero at 0.26 eV, but with an ε₂ of 62 that is too damped to count as a plasmon. The lowest zero that is sharp, or has little loss, is the plasmon at 14.04 eV.", "Up to 8 eV, the mean ε₂ of the transitions between bands has local peaks of 63 at 0.6 eV, 17 at 3.3 eV, 11 at 5.1 eV and 7.5 at 6.3 eV. For light polarised across c, the ε₂ of the transitions between bands is already over 1 at 0.3 eV, the lowest energy that is looked at, so no onset is given. A clear window, in which it stays under 1 just above the plasmon, is looked for only where the plasmon lies under 5 eV.", "At 633 nm, by axis, ε is 2.6 + 13i across c and −8.6 + 9.5i along c. Depending on the polarisation, it reflects 43% across c and 65% along c, a contrast of 22 points.", "Between 0.5 and 5 eV, a small sphere of it in water absorbs with its most prominent peak at 2.22 eV, where its cross-section for each volume is 21 μm² per μm³ and ε is −1.5 + 6.3i for the polarisation that absorbs most. By 5 eV that cross-section has risen further, to 57. The sphere's plasmon needs ε₁ near −3.5 and a small ε₂.", "From 4.37 eV to 5.10 eV, ε₁ is negative for one polarisation and positive for another, and that is the widest of several such stretches. But to count as hyperbolic it has to be larger in size than ε₂ in both, and no such range is 0.05 eV wide. Within that stretch it comes nearest at 4.72 eV, where ε is −4.6 + 6.8i across c and 4.4 + 7.8i along c.", "The remaining notes are on the crystal's structure and ground state.", "The crystal lies 15 meV per atom above another structure of this formula, a measured one (COD 4343609) in space group I4_1md."]}, "run_times": {"this_property": ["r²SCAN single point with independent-particle optics (3 atoms, 10×10×10 k-mesh, 48 bands, k·p interpolation between the k-points): 31 s on 4 vCPUs (AMD EPYC)."]}}